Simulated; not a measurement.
{"material": "amorphous SiO₂/largely crystalline HfO₂ with an oxide layer of 75% Pr and 25% Sr", "family": "dipole layers between amorphous silica and largely crystalline hafnia", "design": {"dopant": "Sr", "codopant": "Pr", "share": 75}, "added_cations_1e14_per_cm2": {"Pr": 5.44, "Sr": 1.81}, "method": "Learned potentials made this structure. NEP89 quenched the two films, and PET-MAD relaxed them, and then, with every mass set to 25 u, melted the middle of the stack at 5000 K, held it at 3200 K for 4.5 ps, cooled it to 1400 K in 9 ps and then to 100 K, and relaxed it. r²SCAN in our DFT code at 500 eV (PAW, Γ point, dipole correction) then relaxed it for up to 12 steps, towards 0.12 eV/Å. Atoms tagged 0 stayed where the potentials put them, and those tagged 2 moved as one body. The undoped stacks' and crystalline oxides' values were calculated beforehand in our DFT code, with the same PAW files. A threshold shift is the vacuum step of a blank, which is the same stack with a layer of HfO₂, less this stack's. The learned potential is poor for open 4f shells, so it melted La in place of Pr, and only the DFT relaxation tells the two apart. There Pr is trivalent, with its 4f electrons held in the core, so their levels are left out of the gap.", "check_against_measurements": "This method missed its check: for six elements, differences between mean shifts were 0.32 V off, where 0.25 was allowed and predicting no change gives 0.44. That supports a large change's direction, and not its size. The other quantities are unchecked. No measured shift was compared for Pr. Measured with Sr alone, in other stacks: the most negative of five caps of unknown dose (Kirsch et al., Applied Physics Letters, 2008), whose shifts were 0.25 to 0.6 V in size (Sivasubramani et al., VLSI Symposium 2007).", "limits": "There is no silicon channel, gate metal or fixed charge, and the layer was put at the interface by hand. The potentials have no explicit long-range electrostatics. PET-MAD's energies favour large dipoles more than r²SCAN's do, so it probably exaggerates differences between layers. The slab's free faces can set its gap. The melt's height is fixed by an assumed volume for each oxide, which the added thickness mostly repeats.", "note": "This is one small glass. Its step scatters from glass to glass by 0.6 to 1.2 V, depending on the layer, so only the mean of many is a prediction. A state's shares are as our DFT code divides it among the atoms, and another division would give other shares.", "caution": "Some of these results are doubtful; see the notes after them.", "zero_of_the_shifts": "The blank only adds HfO₂ to HfO₂, which should shift nothing, yet its vacuum step lies 0.26 ± 0.05 V from that of the stack with no layer, for an unknown cause. So the zero of these shifts is unsure by about that much, and those from the blank were mostly more negative than the measured ones.", "threshold_shift_of_all_cells_V": {"mean": -0.801, "standard_error": 0.067, "cells": 128, "mean_from_the_stack_with_no_layer": -0.536}, "r2SCAN": {"vacuum_step_hafnia_less_silica_eV": -1.562, "slab_gap_eV": 3.884, "highest_filled_state_shares": {"Si": 0.0, "O": 0.94, "Hf": 0.05, "Pr": 0.01, "Sr": 0.0}, "lowest_empty_state_shares": {"Si": 0.0, "O": 0.41, "Hf": 0.59, "Pr": 0.0, "Sr": 0.0}, "threshold_shift_V": -0.52, "largest_force_left_eV_per_angstrom": 0.065, "dopants": {"Pr": {"effective_coordination_number": 5.76, "oxygen_bond_angstrom": 2.421, "share_of_its_oxygens_on_Si": 0.45, "share_of_its_oxygens_on_Hf": 0.69}, "Sr": {"effective_coordination_number": 5.45, "oxygen_bond_angstrom": 2.579, "share_of_its_oxygens_on_Si": 0.67, "share_of_its_oxygens_on_Hf": 0.5}}, "Si_O_Si_bridges": 40, "oxygens_on_one_Si": 16, "O_O_bonds": 0}, "structure_from_the_learned_potentials": {"cell_angstrom": [10.5, 10.5, 29.0], "elements": "Si Si Si O O Si O Si O O O O O Si O Si O Si O O O Si O O Si O O O O O Si Si Si O Si Si O Si O O O O Si O Si O O O O O Si Si O O O Si Si O O O Si O O Si O O O O O O O O Hf O O O Hf O O O O O O O O O O O Hf Hf O O O O Hf O Hf Hf Hf Hf Hf O O O O Hf O Hf O Hf Hf O O O O Hf O O Hf O Hf Hf Hf O O Hf Hf O Hf Hf O O O O Hf O O O O O O O O O Pr Pr O O O O O O O Sr Pr Pr O Sr Pr Pr O O O", "tags": "1000001001111010101000100000111111001100000110100011111111101111011010001222122122122221111112211121212112121222112111222112211122122121112212211111111111111111111", "positions_angstrom": [[7.636, 1.582, 12.767], [4.351, 6.326, 8.693], [2.448, 8.462, 7.844], [2.838, 4.144, 6.004], [7.627, 9.33, 5.146], [5.653, 1.527, 7.593], [5.146, 0.787, 8.9], [7.677, 0.293, 5.84], [6.146, 0.677, 6.274], [10.414, 3.356, 10.204], [2.292, 5.846, 14.964], [3.884, 6.534, 10.225], [9.241, 1.792, 12.705], [7.079, 5.138, 5.946], [0.256, 7.312, 16.1], [1.261, 4.443, 6.254], [2.896, 5.454, 12.386], [0.442, 7.311, 6.195], [4.626, 9.747, 10.818], [1.574, 8.473, 6.46], [0.241, 3.421, 5.452], [9.214, 2.897, 5.769], [0.436, 4.879, 16.691], [8.537, 1.519, 5.11], [8.112, 7.9, 5.776], [5.745, 7.101, 8.534], [7.882, 7.853, 7.397], [10.353, 6.924, 7.645], [2.473, 3.651, 10.008], [1.683, 2.124, 12.103], [0.236, 7.234, 9.241], [8.213, 7.518, 10.961], [10.432, 3.331, 16.816], [0.71, 5.845, 9.944], [7.291, 6.694, 8.386], [4.309, 4.074, 6.682], [8.213, 6.921, 12.462], [1.364, 6.135, 16.253], [3.362, 9.729, 8.192], [4.557, 2.524, 6.995], [8.149, 4.062, 5.385], [8.451, 0.153, 7.258], [8.473, 1.536, 8.127], [9.693, 7.975, 10.335], [3.931, 10.5, 9.528], [7.405, 5.312, 7.538], [1.401, 8.377, 9.121], [3.285, 7.091, 7.758], [7.002, 2.208, 8.196], [9.685, 7.836, 5.342], [6.071, 9.696, 11.651], [1.902, 6.224, 13.411], [7.892, 6.367, 9.847], [5.085, 6.877, 12.689], [4.948, 3.648, 13.77], [5.356, 3.399, 12.266], [2.81, 2.392, 11.014], [8.977, 1.077, 9.556], [6.983, 0.538, 11.717], [4.376, 4.826, 8.117], [4.276, 5.934, 11.679], [10.081, 2.75, 15.374], [5.277, 4.705, 11.321], [1.007, 4.256, 9.489], [0.984, 4.418, 7.873], [2.725, 0.964, 10.071], [2.043, 7.839, 13.312], [9.368, 2.627, 7.367], [2.483, 6.389, 17.447], [7.318, 6.586, 5.212], [1.026, 5.926, 5.616], [5.529, 4.662, 5.757], [1.57, 2.574, 19.695], [3.821, 6.421, 22.068], [6.308, 1.175, 23.827], [3.821, 9.92, 22.069], [3.88, 4.582, 18.084], [6.351, 6.421, 21.87], [1.104, 6.417, 21.891], [4.958, 4.696, 20.229], [6.307, 4.672, 23.824], [3.509, 1.167, 23.888], [4.9, 0.901, 20.276], [8.748, 8.169, 23.89], [1.063, 4.668, 23.847], [6.308, 8.178, 23.82], [9.078, 2.914, 22.076], [7.587, 4.918, 19.626], [6.515, 10.089, 15.284], [4.027, 7.986, 17.069], [7.405, 1.735, 19.525], [2.21, 4.6, 19.338], [4.765, 0.524, 15.352], [6.35, 9.928, 21.866], [2.36, 6.418, 23.47], [4.923, 8.136, 20.325], [1.321, 6.351, 19.743], [0.155, 1.037, 14.398], [10.195, 1.166, 22.37], [8.819, 3.251, 19.682], [7.601, 9.919, 23.455], [5.291, 8.15, 15.516], [1.105, 9.919, 21.89], [3.762, 3.628, 16.392], [5.026, 6.346, 18.038], [2.36, 2.917, 23.47], [3.645, 2.681, 18.966], [10.192, 4.666, 22.373], [9.216, 9.943, 18.944], [7.601, 6.419, 23.457], [2.36, 9.918, 23.471], [9.077, 9.917, 22.074], [0.392, 10.11, 12.934], [1.033, 2.517, 17.692], [6.352, 2.917, 21.868], [5.621, 2.753, 19.717], [7.025, 5.61, 15.171], [10.12, 10.125, 15.606], [7.6, 2.915, 23.456], [3.508, 8.168, 23.887], [4.939, 4.671, 22.351], [6.502, 7.141, 14.09], [6.184, 6.485, 19.753], [1.105, 2.912, 21.888], [3.823, 2.92, 22.072], [7.362, 10.011, 19.035], [3.525, 9.742, 19.881], [7.802, 8.549, 14.693], [4.938, 8.172, 22.349], [4.94, 1.17, 22.35], [9.075, 3.513, 17.706], [1.064, 8.17, 23.848], [8.747, 4.665, 23.888], [2.248, 8.176, 19.544], [10.194, 8.168, 22.372], [10.253, 1.778, 20.142], [7.01, 10.374, 17.15], [7.293, 7.926, 18.948], [1.064, 1.17, 23.847], [8.75, 1.165, 23.889], [5.824, 3.566, 17.916], [9.078, 6.418, 22.078], [3.507, 4.67, 23.885], [2.603, 9.015, 16.172], [0.451, 9.248, 17.78], [0.147, 0.78, 10.866], [7.26, 1.257, 14.32], [4.42, 9.612, 18.112], [2.03, 1.037, 14.895], [2.153, 0.575, 19.218], [6.978, 3.014, 12.287], [4.356, 2.324, 11.538], [7.072, 8.657, 10.883], [8.627, 6.12, 17.476], [10.071, 8.189, 13.965], [6.124, 3.414, 15.614], [0.339, 5.898, 13.218], [9.398, 4.371, 12.1], [3.203, 9.733, 13.937], [3.223, 1.332, 16.881], [10.334, 7.126, 18.853], [10.344, 4.569, 20.276], [5.696, 9.39, 13.193]]}, "structure_after_r2SCAN": {"cell_angstrom": [10.5, 10.5, 29.0], "elements": "Si Si Si O O Si O Si O O O O O Si O Si O Si O O O Si O O Si O O O O O Si Si Si O Si Si O Si O O O O Si O Si O O O O O Si Si O O O Si Si O O O Si O O Si O O O O O O O O Hf O O O Hf O O O O O O O O O O O Hf Hf O O O O Hf O Hf Hf Hf Hf Hf O O O O Hf O Hf O Hf Hf O O O O Hf O O Hf O Hf Hf Hf O O Hf Hf O Hf Hf O O O O Hf O O O O O O O O O Pr Pr O O O O O O O Sr Pr Pr O Sr Pr Pr O O O", "tags": "1000001001111010101000100000111111001100000110100011111111101111011010001222122122122221111112211121212112121222112111222112211122122121112212211111111111111111111", "positions_angstrom": [[7.742, 1.605, 12.596], [4.351, 6.326, 8.693], [2.448, 8.462, 7.844], [2.838, 4.144, 6.004], [7.627, 9.33, 5.146], [5.653, 1.527, 7.593], [5.157, 0.766, 8.891], [7.677, 0.293, 5.84], [6.146, 0.677, 6.274], [10.421, 3.333, 10.139], [2.396, 5.856, 14.745], [3.884, 6.599, 10.206], [9.317, 1.872, 12.44], [7.079, 5.138, 5.946], [0.392, 7.314, 15.908], [1.261, 4.443, 6.254], [2.874, 5.406, 12.223], [0.442, 7.311, 6.195], [4.649, 9.759, 10.837], [1.574, 8.473, 6.46], [0.241, 3.421, 5.452], [9.214, 2.897, 5.769], [0.526, 4.857, 16.43], [8.537, 1.519, 5.11], [8.112, 7.9, 5.776], [5.745, 7.101, 8.534], [7.882, 7.853, 7.397], [10.353, 6.924, 7.645], [2.475, 3.637, 9.989], [1.684, 2.122, 12.096], [0.261, 7.225, 9.227], [8.235, 7.57, 10.872], [10.624, 3.272, 16.471], [0.722, 5.84, 9.943], [7.291, 6.694, 8.386], [4.309, 4.074, 6.682], [8.201, 7.036, 12.393], [1.472, 6.112, 16.032], [3.362, 9.729, 8.192], [4.557, 2.524, 6.995], [8.149, 4.062, 5.385], [8.451, 0.153, 7.258], [8.473, 1.536, 8.127], [9.716, 7.984, 10.281], [3.942, 10.494, 9.529], [7.405, 5.312, 7.538], [1.414, 8.378, 9.12], [3.285, 7.091, 7.758], [7.002, 2.208, 8.196], [9.685, 7.836, 5.342], [6.171, 9.724, 11.529], [1.898, 6.223, 13.223], [7.912, 6.357, 9.834], [5.006, 6.921, 12.701], [4.879, 3.751, 13.612], [5.378, 3.46, 12.153], [2.822, 2.399, 11.013], [8.895, 1.055, 9.557], [6.971, 0.622, 11.568], [4.376, 4.826, 8.117], [4.283, 5.958, 11.638], [10.43, 2.72, 14.992], [5.346, 4.787, 11.227], [1.023, 4.256, 9.478], [0.984, 4.418, 7.873], [2.738, 0.965, 10.062], [2.041, 7.836, 13.093], [9.368, 2.627, 7.367], [2.588, 6.269, 17.238], [7.318, 6.586, 5.212], [1.026, 5.926, 5.616], [5.529, 4.662, 5.757], [1.758, 2.511, 19.358], [4.04, 6.337, 21.719], [6.528, 1.091, 23.478], [4.041, 9.837, 21.721], [4.042, 4.452, 17.768], [6.57, 6.338, 21.522], [1.323, 6.333, 21.543], [5.158, 4.597, 19.896], [6.527, 4.589, 23.476], [3.728, 1.083, 23.539], [5.097, 0.819, 19.959], [8.968, 8.085, 23.542], [1.282, 4.584, 23.499], [6.528, 8.094, 23.472], [9.297, 2.83, 21.727], [7.78, 4.821, 19.266], [6.781, 10.052, 15.173], [4.157, 7.922, 17.006], [7.603, 1.647, 19.268], [2.411, 4.494, 19.068], [5.073, 0.532, 15.207], [6.57, 9.844, 21.518], [2.579, 6.334, 23.122], [5.12, 8.06, 19.976], [1.567, 6.292, 19.375], [0.497, 1.008, 14.02], [10.415, 1.082, 22.022], [9.021, 3.153, 19.311], [7.82, 9.835, 23.106], [5.348, 8.125, 15.364], [1.324, 9.835, 21.541], [3.885, 3.486, 16.11], [5.187, 6.215, 17.73], [2.579, 2.833, 23.122], [3.823, 2.557, 18.661], [10.412, 4.582, 22.024], [9.386, 9.809, 18.814], [7.82, 6.335, 23.109], [2.579, 9.834, 23.123], [9.297, 9.833, 21.725], [0.175, 10.088, 12.592], [1.237, 2.482, 17.357], [6.572, 2.833, 21.519], [5.82, 2.667, 19.376], [7.141, 5.466, 14.931], [10.425, 10.157, 15.339], [7.82, 2.832, 23.108], [3.728, 8.084, 23.538], [5.159, 4.587, 22.003], [6.61, 7.073, 13.992], [6.384, 6.373, 19.408], [1.324, 2.829, 21.54], [4.043, 2.836, 21.723], [7.549, 9.92, 18.872], [3.724, 9.725, 19.568], [7.943, 8.352, 14.8], [5.158, 8.088, 22.0], [5.16, 1.087, 22.002], [9.239, 3.346, 17.328], [1.283, 8.086, 23.499], [8.966, 4.582, 23.54], [2.556, 8.104, 19.061], [10.413, 8.085, 22.024], [10.455, 1.687, 19.8], [7.29, 10.375, 16.998], [7.457, 7.82, 18.608], [1.284, 1.086, 23.499], [8.97, 1.081, 23.541], [5.99, 3.45, 17.583], [9.298, 6.334, 21.73], [3.726, 4.586, 23.537], [2.764, 8.922, 16.056], [0.636, 9.226, 17.524], [0.216, 0.818, 10.667], [7.483, 1.209, 14.161], [4.664, 9.641, 17.841], [2.364, 0.743, 14.481], [2.3, 0.456, 18.822], [6.992, 3.05, 12.282], [4.394, 2.374, 11.429], [7.127, 8.722, 10.676], [8.792, 6.12, 17.127], [10.137, 8.223, 13.798], [6.215, 3.246, 15.298], [0.327, 5.912, 13.114], [9.391, 4.377, 12.011], [3.607, 9.36, 13.876], [3.364, 1.202, 16.575], [10.538, 7.089, 18.614], [10.544, 4.454, 19.919], [6.008, 9.303, 13.082]]}, "notes_on_the_results": {"known_limit": "Where our DFT code holds a lanthanide's 4f shell in the core, it uses pslibrary's PAW files with an added f projector. That projector was set by agreement with VASP, so a repeat in VASP isn't wholly independent. "}, "run_times": ["melt and quench of 2 cells with the learned potential PET-MAD, 64 runs (163 atoms): 2,326 to 5,967 s each on 4 vCPUs (AMD EPYC, Intel Xeon).", "r²SCAN relaxation in our DFT code, 128 runs (163 atoms): 181 to 1,067 s each on 16 vCPUs (AMD EPYC, Intel Xeon).", "HSE06 single point in our DFT code, 4 runs (163 atoms): 485 to 1,467 s each on 16 vCPUs (AMD EPYC, Intel Xeon)."]}